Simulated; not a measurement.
{"formula": "AlVTe2O8", "space_group": "P2_1/c", "property": "relaxed structure and ground state", "method": {"name": "LDA", "program": "dft", "in_general": "The crystal is relaxed with density functional theory in a plane-wave PAW code, using LDA, the local density approximation, with spin. DFT starts from a learned potential's guess (PET-MAD or PET-OMat) where that lies near the starting structure, and from the starting structure too where the guess goes far. A few collinear magnetic orders are tried wherever a moment survives, and the relaxation keeps the starting symmetry unless such an order lowers it. All this is at 0 K, for perfectly ordered crystals, without zero-point energy, spin–orbit coupling, a Hubbard U or long-range dispersion forces.", "caveats": ["Its PAW files were made for PBE, and in tests two programs' LDA formation energies typically differed by 0.01 eV per atom, and by 0.02 in oxides."]}, "values": {"volume_Å3_per_atom": 11.99, "density_g_per_cm3": 5.32, "formation_energy_eV_per_atom": -2.121, "band_gap_eV": 2.41, "least_direct_gap_eV": 2.44, "magnetic_order": "none"}, "structure": {"cell": {"a": 7.625, "b": 4.767, "c": 17.279, "beta": 113.57}, "sites": [["Al", "4e", 0.0113, 0.2457, 0.1761], ["V", "4e", 0.2866, 0.229, 0.43], ["Te", "4e", 0.2046, 0.6814, 0.0658], ["Te", "4e", 0.3462, 0.7442, 0.782], ["O", "4e", 0.0292, 0.0812, 0.5777], ["O", "4e", 0.1065, 0.0401, 0.9052], ["O", "4e", 0.1027, 0.5571, 0.2523], ["O", "4e", 0.2267, 0.5612, 0.8615], ["O", "4e", 0.2358, 0.0598, 0.2097], ["O", "4e", 0.3428, 0.1039, 0.5338], ["O", "4e", 0.3816, 0.5972, 0.1798], ["O", "4e", 0.4671, 0.1171, 0.9202]], "relaxed_in": "LDA", "starting_structure": "a measured one from the Crystallography Open Database", "before_relaxation": {"space_group": "P2_1/c", "cell": {"a": 7.935, "b": 4.841, "c": 17.697, "beta": 112.86}, "sites": [["Al", "4e", 0.0121, 0.2488, 0.1756], ["V", "4e", 0.2713, 0.2241, 0.4285], ["Te", "4e", 0.2065, 0.6642, 0.0697], ["Te", "4e", 0.3295, 0.7344, 0.7791], ["O", "4e", 0.0339, 0.0806, 0.5798], ["O", "4e", 0.0967, 0.0465, 0.9007], ["O", "4e", 0.0995, 0.5707, 0.2507], ["O", "4e", 0.2224, 0.5689, 0.8616], ["O", "4e", 0.2324, 0.0759, 0.2144], ["O", "4e", 0.3317, 0.1088, 0.534], ["O", "4e", 0.3723, 0.6117, 0.1797], ["O", "4e", 0.4444, 0.1263, 0.9202]]}}, "measured": ["Measured at 298 K: a = 7.935 Å, b = 4.841 Å, c = 17.697 Å and β = 112.86° (Bae et al., Inorganic Chemistry, 2016; COD 4344686). The relaxed volume is 8.1% smaller. In the measured cell, the relaxed fractional coordinates put every atom within 0.19 Å of its measured place."], "notes_on_the_results": {"notes": ["Relaxed AlVTe₂O₈: space group P2_1/c, 48 atoms in the primitive cell, 11.99 Å³ per atom, 5.32 g/cm³", "Neighbours: Al has 6 O at 1.80 to 1.99 Å [AlO₆ octahedron, uneven bonds, angles 81 to 100°]. V has 4 O at 1.63 to 1.77 Å [VO₄ tetrahedron]. Te1 has 4 O (1 at 1.90, 2 at 1.93 and 1 at 2.45 Å) [TeO₃ trigonal pyramid]. Te2 has 4 O at 1.88 to 2.12 Å. O1 has 2 Te at 1.90 and 2.45 Å and 1 Al at 1.94 Å. O2 has 1 V at 1.68 Å and 1 Al at 1.90 Å (V–O–Al 139°). O3 has 2 Al at 1.92 and 1.99 Å and 1 Te at 1.96 Å. O4 has 1 V at 1.76 Å, 1 Al at 1.90 Å and 1 Te at 2.12 Å. O5 has 1 Al at 1.80 Å and 1 Te at 1.88 Å (Al–O–Te 135°). O6 has 1 V at 1.77 Å and 1 Te at 1.93 Å (V–O–Te 126°). O7 has 2 Te at 1.93 and 2.04 Å (122° apart). O8 has 1 V at 1.63 Å. The shortest Al–V distance is 3.24 Å, Al–Al 3.55 Å and V–V 3.86 Å.", "The strongest bonds, judged by their lengths, form layers, and the shortest contact between those is Te–O at 2.51 Å.", "Formation energy: −2.121 eV per atom, from fcc Al (space group Fm-3m), bcc V (space group Im-3m), trigonal Te (space group P3_121) and O₂ molecules.", "Magnetism: no moments survive from a start with parallel spins.", "Band gap (LDA): 2.41 eV, indirect, from a point near k = (0, 0.28, 0) to the zone-boundary point k = (0.5, 0, −0.5). The least direct gap is 2.44 eV, at a point near k = (0.43, 0, −0.56). Here k is in the reciprocal axes of the conventional cell."]}, "run_times": {"this_calculation": ["The learned potential PET-OMat, first guess at the structure, which DFT may not use (48 atoms): 19 s on 4 vCPUs (AMD EPYC).", "LDA single point (48 atoms, 18 k-points, spin-polarised): 12 s on 16 vCPUs (AMD EPYC).", "LDA relaxation, 3 runs (48 atoms): from 18 s (18 k-points, 11 steps) to 21 s (72 k-points, 2 steps) on 16 vCPUs, summing to 59 s.", "LDA single point with band energies, 3 runs (48 atoms, 18 k-points): from 12 s (bands at 29 k-points) to 18 s (bands at 10 k-points) on 16 vCPUs, summing to 48 s.", "Together these used 33 vCPU-minutes."]}}